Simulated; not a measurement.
{"formula": "Rb4Mg3H10", "space_group": "Cmce", "property": "point defect", "of": {"defect": "Li on Mg's site", "site": ["Mg", "4a", 0, 0, 0]}, "method": {"name": "r²SCAN supercell at one k-point, searched from several starting structures in PBEsol, corrected for its size, and set against HSE06's band edges", "program": "VASP 6.6.1, with our DFT code for the band edges and the permittivity, and pydefect 0.10.1 for the correction", "known_error": "Twenty-four acceptors' levels were 0.26 eV from measured ones on average, and mostly too deep; formation energies were 0.5 eV off for Schottky and Frenkel pairs, nearly all in halides, and a like calculation of neutral oxygen vacancies was 0.8 eV off."}, "notes": ["This Li has no valence electron left to give once the defect's charge is −1, so at +1 the further holes are on the host's atoms. Only the nearest neighbours are listed, so longer bonds may be left out. HSE06 often makes so wide a gap too narrow, by a few tenths of an eV or, in the widest, by over 2 eV, so levels may lie further from one edge or both than is given, and one just inside the true gap may be missed. The edges' error also passes into the formation energies of charged states, and of those with a shallow or localised carrier.", "The remaining notes are on the crystal's structure and ground state.", "The gap in r²SCAN is typically 20 to 30% too narrow, by our tests."], "caution": "Some of these results are doubtful; see the notes after them.", "structure": {"cell": {"a": 6.004, "b": 14.091, "c": 13.393}, "sites": [["Rb", "8f", 0, 0.04, 0.3611], ["Rb", "8f", 0, 0.243, 0.1042], ["Mg", "4a", 0, 0, 0], ["Mg", "8f", 0, 0.1239, 0.844], ["H", "8e", 0.25, 0.3856, 0.25], ["H", "8f", 0, 0.0252, 0.1447], ["H", "8f", 0, 0.2426, 0.3554], ["H", "16g", 0.2135, 0.0988, 0.9616]], "relaxed_in": "r²SCAN", "starting_structure": "a calculated one from the Materials Project"}, "values": {"host_band_gap_eV": 4.46, "stable_charges": [1, -1], "transition_levels": [{"charges": "+1/-1", "above_valence_band_eV": 2.09, "below_conduction_band_eV": 2.38}], "formation_energy_with_fermi_level_at_valence_band_top_eV": {"+1": -0.69, "-1": 3.49}, "formation_energy_with_fermi_level_in_mid_gap_eV": 1.26, "growth_for_these_energies": {"chemical_potentials_from_elements_at_0_K_eV": {"Li": -0.39, "Mg": 0.0}, "in_equilibrium_with": ["elemental Mg", "solid Rb₂MgH₄ (structure by analogy)", "solid LiH from the Materials Project"]}}, "ground_state": {"method": "r²SCAN", "program": "our DFT code", "energy_above_hull_meV_per_atom": 0, "magnetic_order": "none"}, "notes_on_the_results": {"notes": ["Charges from +1 to −1 were calculated, in a supercell of 102 atoms whose images lie 11.4 Å apart. There, at one mean-value k-point, away from Γ, VASP relaxed 13 defect structures with PBEsol, and then, with r²SCAN, the best at each charge that the defect held. A relaxation stops, often at its first step in the second functional, once it is predicted to gain under 4 meV more in the first or 8 meV in the second, and that gain is counted. One that runs out of steps may have up to 50 meV left. The size correction (after Kumagai and Oba) uses a static permittivity of 6.8 to 10.8 by axis. Of two sites it is on the one that is lowest at a charge of −1, by 0.09 eV in PBEsol. Its other charges were started only there, and on another site its levels may differ.", "Aligned by the mean electrostatic potential, HSE06's valence-band top lies 0.39 eV below r²SCAN's, and its conduction-band bottom 0.12 eV above r²SCAN's, whose gap is 3.95 eV with the supercell's settings. Unless it is said below, a deep level stays put while those edges move, so its depth changes by that edge's shift.", "The level (+1/−1) takes more than one electron at once (negative U), and there the charge 0 lies 0.59 eV higher with its hole self-trapped (and its self-interaction taken out).", "At a charge of −1, it has 6 H at 2.03 Å, where Mg had 6 H at 1.96 Å. At a charge of +1, it has 4 H at 1.77 to 1.84 Å, where Mg had 6 H at 1.96 Å (of which 2 H are now 2.54 to 3.13 Å away), and one H atom has moved 3.3 Å off its site, and two H have formed a bond of 0.75 Å.", "By these energies the crystal can't form from H₂ at 1000 K and 1 bar (−0.71 eV for H), so the growth that needs the least of that gas is taken, whether or not it is the best.", "These further numbers aren't settled. The distortion that traps the hole costs 2.26 eV, so that its light would peak at 0.71 eV.", "With the Fermi level at the valence-band top, the formation energy is 1.99 eV at a charge of 0. By these runs that charge is never stable.", "With the Fermi level less than 0.69 eV above the valence-band top, or less than 0.97 eV below the conduction-band bottom, its energy is below zero, so it would form until it had pushed the Fermi level back."]}, "run_times": {"this_property": ["Our DFT code, r²SCAN single point (34 atoms, 16 k-points): 17 s on 4 vCPUs (Intel Xeon).", "Our DFT code, HSE06 single point with band energies (34 atoms, 12 k-points, bands at 4 k-points): 3.0 min on 16 vCPUs (Intel Xeon).", "Our DFT code, r²SCAN single point with band energies (34 atoms, 40 k-points, bands at 4 k-points): 16 s on 16 vCPUs (Intel Xeon).", "Our DFT code, r²SCAN DFPT Γ-point phonons, permittivity and Born charges with their ground state (34 atoms, 16 k-points, further k-points of its own for the field's response): 1.7 min on 16 vCPUs (Intel Xeon).", "pydefect, finite-size charge corrections, 27 runs: 2 to 5 s each on 4 vCPUs, summing to 85 s.", "Its runs, timed or not, include those on the perfect crystal, and any on an element, but not those behind its hull of competing phases."]}}